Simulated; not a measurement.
{"formula": "MgIr2", "space_group": "P6_3/mmc", "property": "surface energy and work function", "of": {"face": "(1 0 -1 2)", "termination": "Mg, with 2 Ir at 0.44 Å, Mg at 0.85 Å and Ir at 0.97 Å beneath it as cut"}, "method": {"name": "r²SCAN on a slab", "program": "dft", "known_error": "In our r²SCAN tests, work functions were 0.2 eV too low on average and up to 0.7 (37 faces of 16 crystals), and five elements' mean surface energies within 21% of measurement; compounds' are untested."}, "notes": ["The surface stress is rough: in our test on one face of a metal, it went from 0.8 to 1.9 N/m with the mesh and the thickness.", "The cut parts a slightly buckled plane of atoms, and a face that ends in the whole plane can have very different values.", "The slab is bare and stoichiometric. A learned potential (PET-OMat) chose its cut and starting positions, from which r²SCAN relaxed it. A reconstruction may have been missed, and no other thickness was tried.", "The values leave out spin–orbit coupling."], "values": {"surface_energy_J_per_m2": 1.93, "work_function_eV": 4.53, "tensile_surface_stress_averaged_over_directions_N_per_m": 1.7, "outer_atoms_move_out_from_slab_middle_A": {"Mg": -0.32}}, "structure": {"cell": {"a": 5.166, "c": 8.39}, "sites": [["Mg", "4f", "1/3", "2/3", 0.0695], ["Ir", "2a", 0, 0, 0], ["Ir", "6h", 0.828, 0.656, 0.25]], "relaxed_in": "r²SCAN", "starting_structure": "a measured one from the Crystallography Open Database", "slab": {"atoms": 48, "thickness_A": 12.2, "surface_cell": {"a": 5.17, "b": 12.27, "gamma": 90.0}}}, "ground_state": {"method": "r²SCAN", "program": "dft", "energy_above_hull_meV_per_atom": 16, "magnetic_order": "none"}, "notes_on_the_results": {"notes": ["The cut breaks 34.7 Mg–Ir (2.99 to 3.04 Å), 15.8 Ir–Ir (2.60 to 2.67 Å) and 9.5 Mg–Mg (3.03 to 3.20 Å) bonds per nm², for the two new faces together."]}, "run_times": {"this_property": ["The learned potential PET-OMat, first guess at the structure, which DFT may not use (12 atoms): 7 s on 4 vCPUs (Intel Xeon).", "The learned potential PET-OMat, screening and relaxations of candidate slabs, 3 runs (at most 112 atoms): from 73 s (1 face) to 3.3 min (12 faces) on 16 vCPUs, summing to 5.8 min.", "r²SCAN relaxation in a fixed cell (48 atoms, 21 k-points, cell with vacuum, 6 steps): 37 s on 16 vCPUs (AMD EPYC 9R45).", "r²SCAN single point, 3 runs: from 80 s (12 atoms, 1,210 k-points) to 3.7 min (48 atoms, 55 k-points, cell with vacuum) on 4 vCPUs (Intel Xeon), summing to 7.9 min.", "r²SCAN relaxation in a fixed cell, 4 runs (cell with vacuum): from 21 s (24 atoms, 49 k-points, 6 steps) to 95 s (48 atoms, 35 k-points, 5 steps) on 16 vCPUs (AMD EPYC), summing to 3.8 min.", "r²SCAN single point, 5 runs: from 20 s (24 atoms, 121 k-points, cell with vacuum) to 2.0 min (48 atoms, 77 k-points, cell with vacuum) on 16 vCPUs (AMD EPYC), summing to 5.0 min.", "r²SCAN single point (12 atoms, 968 k-points): 25 s on 4 vCPUs (AMD EPYC).", "Together these used 4.6 vCPU-hours.", "These runs were for 5 cuts of its faces together."]}}